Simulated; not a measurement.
{"formula": "Zr3B4", "space_group": "Immm", "property": "magnetic ordering temperature, exchange couplings and magnons", "method": {"name": "r²SCAN linear response, with a classical Monte Carlo", "program": "The DFT code and UppASD 6.0.2"}, "notes": ["The spins are turned slightly, with all the electrons free to relax, and the energy is mapped on E = −Σ J e·e over pairs of unit vectors, so a positive J favours parallel spins.", "The response is on a k-mesh of 1,125 points, with 82 empty bands and a smearing of 0.1 eV.", "The model leaves out anisotropy, which can hold a collinear order against a small gain.", "The Curie–Weiss temperature is much rougher than an ordering temperature, and can have the wrong sign where couplings compete.", "A coupling's neighbours are the number of such pairs that an atom of its first site has, on average.", "An element's sites are numbered as they come in the structure."], "caution": "Some of these results are doubtful; see the notes after them.", "structure": {"cell": {"a": 3.211, "b": 3.551, "c": 14.894}, "sites": [["Zr", "2a", 0, 0, 0], ["Zr", "4j", 0.5, 0, 0.1826], ["B", "4i", 0, 0, 0.4377], ["B", "4j", 0.5, 0, 0.3747]], "relaxed_in": "r²SCAN", "starting_structure": "a calculated one from the Alexandria database"}, "values": {"curie_temperature_K": null, "mean_field_temperature_K": null, "curie_weiss_temperature_K": 14, "model_keeps_the_order": false, "magnon_bandwidth_meV": null, "mean_spins_with_what_they_induce_μB": {"Zr2": 0.12}, "chief_couplings": [{"pair": "Zr2–Zr2", "distance_Å": 3.12, "neighbours": 4, "J_meV": 0.58}, {"pair": "Zr2–Zr2", "distance_Å": 3.21, "neighbours": 2, "J_meV": 0.13}, {"pair": "Zr2–Zr2", "distance_Å": 3.55, "neighbours": 2, "J_meV": 0.28}, {"pair": "Zr2–Zr2", "distance_Å": 4.79, "neighbours": 4, "J_meV": 0.19}, {"pair": "Zr2–Zr2", "distance_Å": 5.51, "neighbours": 4, "J_meV": 0.08}, {"pair": "Zr2–Zr2", "distance_Å": 5.91, "neighbours": 4, "J_meV": 0.05}, {"pair": "Zr2–Zr2", "distance_Å": 6.5, "neighbours": 2, "J_meV": -0.04}]}, "ground_state": {"method": "r²SCAN", "program": "dft", "energy_above_hull_meV_per_atom": 38, "magnetic_order": "ferromagnetic", "kind_of_order_is_decided_in_this_method": false}, "notes_on_the_results": {"notes": ["No d or f shell in it has a moment of over 0.25 μB, so the model takes the atoms with the largest moments for its spins. Such moments needn't act as rigid spins, so its temperatures may be far off.", "In this calculation it is a metal.", "All of one atom's couplings add up to: Zr2 +3.56 meV. The model fades them out between 7 and 14 Å, and each sum is of the faded ones, though the chief couplings are given whole.", "Cooled in UppASD, the model ends in a spiral with a period of about 13 Å, 0.22 meV per spin below this order. That gain is 10.8% of the cooled state's energy. In that state the Zr2–Zr2 pairs at 4.79 Å that are parallel in this order have a mean cosine of +0.71, and the Zr2–Zr2 pairs at 8.46 Å that are parallel in this order have a mean cosine of −0.38.", "In a classical Monte Carlo (UppASD) the cooled state orders at 9.7 K, against 15 K in mean field. Since that state isn't the collinear order that was calculated, neither of its temperatures is given as a value. Couplings from small turns may not hold so far from the calculated order, so they suggest only that turning some spins would lower it. Moments this small change their size as they turn, which the model leaves out, so the temperatures may be wrong by a factor of two or more.", "The remaining notes are on the crystal's structure and ground state.", "The magnetic order is undecided, since the lowest states are too close to rank with confidence. DFT often gives a metal weak moments that the real one lacks, so this one's may not be real."]}, "run_times": {"this_property": ["r²SCAN single point (7 atoms, 160 k-points, spin-polarised, light settings): 6 s on 4 vCPUs (AMD EPYC).", "r²SCAN single point with exchange couplings (7 atoms, 1,125 k-points, spin-polarised): 9.3 min on 16 vCPUs (AMD EPYC).", "UppASD, classical Heisenberg Monte Carlo temperature scan with the model's ground state (2 spins and 260 couplings per cell, supercells of some thousands of spins): 72 s on 16 vCPUs (Intel Xeon).", "Together these used 2.8 vCPU-hours."]}}